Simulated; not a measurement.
{"formula": "W3MoS8", "space_group": "P-6m2", "property": "orbital make-up of the electronic states", "method": {"name": "r²SCAN+rVV10, with Löwdin's projections of the states", "program": "our DFT code", "known_error": "In our tests on 61 crystals, our DFT code and VASP agreed within 0.05 eV on a centre and 1 point on a share nine times in ten, but another choice of orbitals often changes a share by 10 to 60% of itself, and typically moves a centre by 0.1 eV, or by 0.3 for an early metal's d and 0.7 for a metal's p."}, "notes": ["Our DFT code projects the states on free atoms' orbitals, made orthogonal by Löwdin's method, and our own script averages over energy, so counts and shares are approximate.", "A shell's centre is the mean energy of the middle 80% of its filled states, over all its element's atoms, and its marks are the means around their 10% and 90% points. Its count includes its share of the bonds, so a formally empty shell has one too.", "Energies are from the valence-band top, and states are counted down to −17 eV. A shell may have gaps between its marks, so its centre is a mean and needn't be a level. Weight in a distant band can pull a mark far out, and the centre too.", "The shares of the highest filled and the lowest empty state are means over any states that are degenerate with them. Those within 0.3 eV can differ, since a flatter band nearby can outweigh that state.", "The rest of the states lies in shells that aren't named, such as most elements' outer s, or in no orbital, as between the atoms. Most metals' empty p shells aren't projected on, so their neighbours' counts and shares take in part of that weight.", "These states are calculated without spin–orbit coupling, which would split W 5d."], "caution": "The crystal's structure or ground state is in some doubt; see the notes after the results.", "values": {"filled_shells": {"W 5d": {"electrons_per_atom": 4.9, "centre_eV": null, "lower_mark_eV": null, "upper_mark_eV": -1.3}, "Mo 4d": {"electrons_per_atom": 5.1, "centre_eV": -3.83, "lower_mark_eV": null, "upper_mark_eV": -1.3}, "S 3p": {"electrons_per_atom": 4.3, "centre_eV": -4.17, "lower_mark_eV": -6.6, "upper_mark_eV": -2.0}}, "shares_within_0.3_eV_of_the_valence_band_top_percent": {"W 5d": 51, "S 3p": 34, "Mo 4d": 8, "the rest": 7}, "shares_within_0.3_eV_of_the_conduction_band_bottom_percent": {"Mo 4d": 49, "S 3p": 30, "W 5d": 13, "the rest": 7}, "shares_of_the_highest_filled_state_percent": {"W 5d": 52, "S 3p": 33, "Mo 4d": 8, "the rest": 7}, "shares_of_the_lowest_empty_state_percent": {"Mo 4d": 80, "S 3p": 13, "the rest": 7}}, "structure": {"cell": {"a": 3.171, "c": 24.954}, "sites": [["W", "1a", 0, 0, 0], ["W", "2h", "1/3", "2/3", 0.2503], ["Mo", "1b", 0, 0, 0.5], ["S", "2g", 0, 0, 0.1877], ["S", "2g", 0, 0, 0.3129], ["S", "2h", "1/3", "2/3", 0.0626], ["S", "2h", "1/3", "2/3", 0.4376]], "relaxed_in": "r²SCAN+rVV10", "starting_structure": "an ordered model of a disordered alloy, made by putting other elements into a structure from the Materials Project or the Crystallography Open Database and relaxing it with the learned potential PET-OMat"}, "ground_state": {"method": "r²SCAN+rVV10", "program": "our DFT code", "energy_above_hull_meV_per_atom": 0, "magnetic_order": "none"}, "notes_on_the_results": {"notes": ["Part of W 5d lies far down, among the s bands, which pull its lower mark down to −9.7 eV, and can pull its centre too, which comes out at −3.96 eV, so neither is given as a value.", "Part of Mo 4d lies far down, among the s bands, which pull its lower mark down to −9.1 eV, so that isn't given as a value.", "The remaining notes are on the crystal's structure and ground state.", "At its size, the gap in r²SCAN+rVV10 is typically 20 to 40% too narrow, by our tests, and can be under half the real one."]}, "run_times": {"this_property": ["Our DFT code, r²SCAN+rVV10 single point with density of states (12 atoms, 363 k-points, 1,200-point k-mesh for the density of states): 19 s on 16 vCPUs (AMD EPYC)."]}}